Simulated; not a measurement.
{"material": "amorphous As₃₁Ge₂₈Se₂₅Te₁₆", "nominal_atomic_percent": {"As": 31.0, "Ge": 28.0, "Se": 25.0, "Te": 16.0}, "how_its_cells_were_made": "A learned potential (a NEP) cooled 6 melts of about 100 atoms (starting temperature 1200 K) at 0.7 K/ps, under 0.3 GPa, and another, PET-MAD, annealed them. VASP, in r²SCAN+rVV10 without spin, then relaxed each glass's atoms and volume at 0 K. The melts were cooled under a load, which was chosen to bring six trial glasses near their measured densities. So fast a quench leaves more disorder than a real glass has, and the composition may really crystallise or unmix.", "cell": "Number 4 of 6. One cell's values scatter about the glass's.", "atoms_in_the_cell": {"As": 32, "Ge": 29, "Se": 26, "Te": 16}, "structure": {"method": "A learned potential's quench, last relaxed in r²SCAN+rVV10 by our DFT code.", "cubic_cell_side_angstrom": 14.331, "positions_angstrom": {"As": [[13.48, 10.31, 8.16], [13.71, 10.17, 11.71], [4.12, 6.27, 3.0], [2.71, 6.02, 11.62], [11.02, 9.88, 7.97], [3.55, 4.32, 4.94], [1.31, 4.7, 13.19], [1.12, 0.33, 14.15], [2.19, 1.41, 3.42], [3.77, 4.54, 1.18], [7.92, 3.29, 6.16], [6.48, 11.44, 2.8], [8.94, 2.1, 8.1], [8.17, 9.24, 10.31], [7.12, 9.51, 6.34], [11.24, 2.67, 7.56], [11.66, 8.83, 11.31], [10.16, 12.0, 7.05], [4.3, 0.68, 10.72], [6.05, 6.15, 9.91], [14.3, 12.5, 0.32], [12.47, 1.43, 9.28], [10.3, 1.3, 1.68], [8.52, 6.78, 9.99], [2.89, 12.51, 7.41], [8.73, 3.5, 10.12], [4.37, 2.09, 4.32], [3.06, 11.57, 12.01], [14.13, 9.45, 5.92], [13.07, 10.96, 4.21], [10.29, 10.55, 10.25], [1.71, 3.3, 1.84]], "Ge": [[7.35, 9.46, 1.63], [5.14, 2.74, 2.07], [10.48, 8.65, 13.53], [6.3, 3.6, 9.96], [11.51, 5.03, 8.2], [2.51, 13.98, 12.16], [6.84, 10.46, 8.63], [3.17, 8.25, 12.6], [9.53, 1.56, 11.43], [12.23, 12.59, 5.84], [8.82, 7.92, 2.92], [5.61, 8.96, 11.74], [10.13, 1.55, 4.13], [5.47, 10.74, 4.98], [2.05, 1.31, 9.19], [6.32, 13.42, 11.2], [1.77, 10.99, 5.71], [12.57, 3.15, 11.07], [9.9, 6.15, 13.31], [7.78, 5.24, 1.69], [13.92, 8.6, 13.63], [3.91, 4.22, 7.43], [1.92, 4.59, 9.0], [13.54, 0.58, 2.45], [13.65, 5.27, 6.92], [2.89, 14.31, 1.5], [2.06, 11.3, 14.23], [9.03, 10.67, 5.38], [1.34, 4.66, 3.83]], "Se": [[12.28, 2.63, 1.73], [4.94, 0.82, 0.67], [2.04, 0.38, 6.92], [7.38, 12.78, 9.13], [1.47, 7.94, 10.86], [10.77, 14.32, 10.17], [3.48, 9.46, 4.96], [11.14, 2.55, 12.89], [0.78, 12.18, 3.85], [7.24, 6.33, 3.79], [4.95, 2.72, 11.78], [0.52, 2.93, 11.74], [10.35, 8.86, 4.47], [8.57, 12.25, 3.66], [12.81, 12.12, 12.8], [3.43, 11.98, 1.73], [7.5, 2.93, 1.87], [1.76, 8.9, 0.35], [1.8, 6.89, 3.18], [0.91, 13.84, 10.4], [0.28, 3.18, 7.73], [12.21, 9.1, 0.88], [5.54, 2.43, 8.0], [9.89, 3.84, 4.75], [12.21, 5.42, 10.44], [13.65, 12.63, 7.76]], "Te": [[5.54, 11.52, 12.92], [8.79, 10.62, 14.1], [1.42, 6.7, 7.32], [11.51, 13.33, 1.62], [13.18, 4.6, 4.46], [4.84, 13.09, 5.79], [7.17, 6.16, 13.67], [4.96, 8.55, 1.23], [10.31, 6.0, 1.73], [5.43, 6.36, 7.4], [7.98, 0.15, 12.92], [13.53, 6.03, 13.84], [4.5, 9.69, 9.36], [12.57, 0.77, 5.08], [9.38, 6.43, 7.54], [7.92, 0.76, 5.24]]}}, "density": {"method": "The volume that VASP's r²SCAN+rVV10 gave after the learned potential's quench.", "known_error": "It was about 4% under the measured density in 32 chalcogenide glasses and films.", "g_per_cm3": 4.85}, "thermal_conductivity": {"method": "Calculated by the harmonic theory of Allen and Feldman, in r²SCAN+rVV10 without spin, by our plane-wave PAW DFT code. That relaxed the cell's atoms again at its volume, to 0.003 eV/Å, and found its force constants by perturbation theory, at 300 eV and Γ. They were interpolated to 4×4×4 wavevectors, with the long-ranged forces of the Born charges. A mode's diffusivity sums its couplings to the others by the heat flux, and we gave that sum's delta function a Gaussian's standard deviation of 0.41 meV, which is four spacings of the lower half of the modes. The modes have Bose–Einstein statistics, and the structure is frozen at every temperature. Anharmonicity, the long free paths of sound waves, any electrons' heat and a film's interfaces are left out.", "known_error": "It usually reads low, and it failed its check on changes. For about 35 chalcogenide glasses and films at room temperature, it gave a median of about 0.75 of the measured value, and 0.6 to 1.15 for eight in ten. Most bulk selenides read about 0.7, as did Ge₂Sb₂Te₅, the best-measured film, while one laboratory's films and two Te-rich glasses mostly read high. It followed the changes among bulk Ge–Ga–Se glasses, but among like tellurides it did worse than assuming none. Other temperatures are unchecked, and many such glasses soften or crystallise below 600 K.", "at_300_k_w_per_m_k": 0.144, "along_x_y_and_z_at_300_k_w_per_m_k": [0.174, 0.13, 0.129], "by_temperature_w_per_m_k": {"100 K": 0.13, "150 K": 0.138, "200 K": 0.141, "250 K": 0.143, "300 K": 0.144, "400 K": 0.145, "500 K": 0.146, "600 K": 0.146}}, "dielectric_response": {"method": "Perturbation theory in r²SCAN+rVV10 by our DFT code, on one shifted k-point, with the ions' part from the harmonic modes at Γ. One soft mode can dominate that part in a cell.", "known_error": "These weren't checked against measurements, and defect levels in a quenched cell's gap can inflate them. In 99 chalcogenide cells the electronic constant was a median 6% above that of a method in VASP, and the static one 9%. In this cell, the program warned that the k-points may be too few for this response.", "electronic_dielectric_constant": 11.7, "static_dielectric_constant": 17.1, "mean_born_charges_e": {"As": 0.14, "Ge": 1.93, "Se": -1.65, "Te": -1.1}}, "run_times": ["r²SCAN+rVV10 relaxation, perturbation theory with a field and Allen–Feldman sums in our DFT code (103 atoms): 1,168 s on 16 vCPUs (AMD EPYC)."]}